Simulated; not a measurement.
{"formula": "Sr3TiO5", "space_group": "I4/mcm", "property": "dielectric response", "method": {"name": "r²SCAN perturbation theory, at 0 K", "program": "dft", "known_error": "In our tests against measurements, in r²SCAN, electronic permittivities under 5, in transition metals' compounds, were typically 10% off (4 crystals)."}, "notes": ["The indices and the reflectance, at normal incidence, hold well below the gap and above the vibrations, and the polarisability is by Clausius and Mossotti's relation. A single permittivity is a mean over directions, and the single index and the reflectance follow from the mean electronic permittivity. The principal indices are listed lowest first, and the birefringence is their spread.", "Tensors have x along a and y in the plane of a and b, and a Born tensor is that of the atom at its site's listed position, with a row for each direction of the field. An element's sites are numbered in the structure's order.", "The listed frequencies are harmonic, at Γ and transverse, with each degenerate set given once, and a negative one is imaginary. Stability away from Γ wasn't calculated.", "The remaining notes are on the crystal's structure and ground state.", "In a wide-gap oxide of Ti, V, Nb, Ta, Mo or W, the gap in r²SCAN is typically 0 to 15% below the measured edge of absorption, by our tests."], "structure": {"cell": {"a": 6.897, "c": 11.448}, "sites": [["Sr", "4a", 0, 0, 0.25], ["Sr", "8h", 0.1791, 0.6791, 0], ["Ti", "4b", 0, 0.5, 0.25], ["O", "4c", 0, 0, 0], ["O", "16l", 0.1453, 0.6453, 0.3474]], "relaxed_in": "r²SCAN", "starting_structure": "a calculated one from the Alexandria database"}, "values": {"static_permittivity": null, "electronic_permittivity": 3.68, "ionic_permittivity": null, "refractive_index": 1.92, "principal_refractive_indices": [1.905, 1.905, 1.948], "birefringence": 0.043, "reflectance_below_the_gap": 0.099, "electronic_polarisability_Å3_per_formula_unit": 15.3, "static_permittivity_tensor": null, "electronic_permittivity_tensor": [[3.63, 0, 0], [0, 3.63, 0], [0, 0, 3.79]], "born_charges_e": [{"site": "Sr1", "mean": 2.46, "tensor": [[2.51, 0, 0], [0, 2.51, 0], [0, 0, 2.35]]}, {"site": "Sr2", "mean": 2.56, "tensor": [[2.53, 0.03, 0], [0.03, 2.53, 0], [0, 0, 2.64]]}, {"site": "Ti", "mean": 3.3, "tensor": [[3.06, 0, 0], [0, 3.06, 0], [0, 0, 3.77]]}, {"site": "O1", "mean": -2.44, "tensor": [[-2.49, 0.29, 0], [-0.29, -2.49, 0], [0, 0, -2.33]]}, {"site": "O2", "mean": -2.11, "tensor": [[-2.03, -0.48, -0.58], [-0.48, -2.03, -0.58], [-0.71, -0.71, -2.27]]}], "infrared_active_frequencies_cm-1": [-80, 57, 103, 145, 172, 181, 213, 302, 305, 344, 407, 750, 751], "permittivity_that_each_adds": null, "other_optical_frequencies_cm-1": [-38, 86, 90, 108, 112, 113, 128, 143, 148, 160, 168, 183, 239, 244, 255, 269, 343, 357, 367, 400, 750, 751, 800, 803], "highest_polar_longitudinal_frequency_cm-1": 847}, "ground_state": {"method": "r²SCAN", "program": "dft", "energy_above_hull_meV_per_atom": 64, "magnetic_order": "none"}, "notes_on_the_results": {"notes": ["The static permittivity is too unsure to count as a result. A vibration at Γ is imaginary, at 80i cm⁻¹, so in r²SCAN the crystal would distort, unless zero-point motion or heat holds it. The ions' response holds only at a minimum. Moving the atoms along the vibration at 80i cm⁻¹ would lower the space group to I4cm. From the electrons and the real vibrations alone, the static permittivity would be 20.0 in the plane of a and b and 10.6 along c, with a mean of 16.9.", "The lowest optical vibration's kinetic energy is 61% Sr and 36% O, and the highest one's 100% O.", "By site, the lowest vibration's kinetic energy is 58% Sr1 and 33% O1.", "The structure's symmetry forbids piezoelectricity."]}, "run_times": {"this_property": ["r²SCAN DFPT Γ-point phonons, permittivity and Born charges with their ground state (18 atoms, 32 k-points, further k-points of its own for the field's response): 28 s on 16 vCPUs (AMD EPYC)."]}}